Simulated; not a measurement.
{"formula": "La2US5", "space_group": "Pnma", "property": "refractive index and optical absorption", "method": {"name": "r²SCAN by independent particles, moved to HSE06's gap, without excitons, local fields, phonons or spin–orbit coupling", "program": "dft", "known_error": "In our test on PbTe, whose gap spin–orbit coupling nearly closes, this method falsely made it a solar cell of 28% efficiency."}, "notes": ["Spin–orbit coupling, which is left out, splits a partly filled f shell, and may change the gap and this spectrum markedly.", "The onsets share the error of HSE06's gap. We have no test on such magnets, and in our tests on four magnetic dioxides of actinides HSE06 missed the measured gap by 0.3 eV on average.", "The remaining notes are on the crystal's structure and ground state.", "A partly filled 5f shell has several states in r²SCAN, and a calculation can end in one that is up to 0.1 eV per atom above the lowest, with another gap and another ranking of the magnetic orders.", "The ground state's moments on uranium are the spins alone, without the orbital moments that spin–orbit coupling brings. The real moments on uranium, and their order, may be quite different, or they may vanish.", "r²SCAN puts the filled 5f levels of uranium too high and the empty ones too low, so the real gap may be much wider than r²SCAN's.", "The ground state's band edges weren't searched for again with spin–orbit coupling, so its gap with that may be too wide. The ground state's two gaps alone don't show whether spin–orbit coupling has inverted the bands.", "With spin–orbit coupling a gap in r²SCAN is usually too narrow, unless the bands are inverted, so it needn't be nearer the real one than the gap without.", "r²SCAN can choose the wrong magnetic order, or give one to a crystal that really has none."], "caution": "Some of these results are doubtful; see the notes after them.", "values": {"refractive_index_at_long_wavelengths": 2.65, "electronic_permittivity": 7.02, "refractive_index_at_589_nm": 2.9, "refractive_index_at_589_nm_by_polarisation": {"along a": 2.85, "along b": 2.87, "along c": 2.97}, "birefringence_at_long_wavelengths": 0.129, "birefringence_at_589_nm": 0.113, "abbe_number": null, "onset_of_direct_absorption_at_1_per_μm_eV": 1.75, "onset_above_band_gap_eV": 0.13, "onset_of_direct_absorption_at_10_per_μm_eV": 3.44, "direct_absorption_at_589_nm_per_μm": 2.2, "efficiency_of_an_ideal_solar_cell_0.5_μm_thick_by_direct_absorption_percent": 26.0}, "structure": {"cell": {"a": 11.993, "b": 8.299, "c": 7.601}, "sites": [["La", "8d", 0.1753, 0.0015, 0.0288], ["U", "4c", 0.0094, 0.25, 0.5688], ["S", "4c", 0.0015, 0.25, 0.9533], ["S", "4c", 0.1876, 0.25, 0.3367], ["S", "4c", 0.2872, 0.25, 0.8099], ["S", "8d", 0.092, 0.5385, 0.6635]], "relaxed_in": "r²SCAN", "starting_structure": "a calculated one from the Materials Project"}, "ground_state": {"method": "r²SCAN", "program": "dft", "energy_above_hull_meV_per_atom": 0, "magnetic_order": "ferromagnetic", "kind_of_order_is_decided_in_this_method": false}, "notes_on_the_results": {"notes": ["Spin–orbit coupling takes much of r²SCAN's gap, so this spectrum, which lacks it, may be far from the real one.", "Every transition is moved up by 1.29 eV, which makes the least direct gap 1.63 eV, as in HSE06. That is also its band gap.", "The transition across r²SCAN's least direct gap, at Γ, is weak: its Kane energy 2|p|²/m is 0.03 eV, as a mean over polarisations (0.00 along a, 0.09 along b and 0.00 along c). The first transition at that point whose mean Kane energy is 1 eV or more lies 2.28 eV higher.", "Some polarisation reaches 1 per μm at 1.65 eV, and at 2.02 eV all of them do, a spread of 0.37 eV. By axis, it is first reached at 1.99 eV along a, 1.65 eV along b and 2.02 eV along c.", "Up to 9 eV, the mean ε₂, smoothed by 0.1 eV, has peaks of 1.3 at 2.4 eV and 9.2 at 7.8 eV.", "Light of 589 nm lies above the direct gap, so the index there is the real part of a complex one, which we haven't tested and which can change fast with the wavelength. The mean index doesn't rise from 656 nm to 486, where it is 2.95 and 2.86, so it has no Abbe number.", "Sunlight (AM1.5G) offers 24.7 mA/cm² above the band gap of 1.63 eV, of which a film 500 nm thick on a mirror, with no reflection at its front, absorbs 21.3. With only the radiative loss of a perfect absorber with that gap, a film's efficiency would be 26.0%. That is as uncertain as the absorption near the edge.", "The shift exceeds the gap that it corrects, so the strength of the absorption near the edge is uncertain. Where that absorption is strong, the index is uncertain too, even at long wavelengths. In a magnet one shift for all transitions is crude, and those within an ion's own shell, which colour many such crystals, are missing. With uranium, spin–orbit coupling could lower the edge by anything from almost nothing to about 1.2 eV, and no value from this spectrum is corrected for that. If p, d or f levels of uranium form a band edge, spin–orbit coupling mixes them, which can brighten a weak or forbidden transition, though not one that parity forbids, and can shrink the spread between polarisations. r²SCAN misplaces the f levels of La and uranium, so the transitions from or to them are unreliable.", "The remaining notes are on the crystal's structure and ground state.", "The magnetic order is undecided, since the lowest states are too close to rank with confidence.", "The gap depends on the order: in r²SCAN and on the same k-points, another state, with opposed spins and no net moment, has a gap that is 0.11 eV wider."]}, "run_times": {"this_property": ["HSE06 single point with band energies, 2 runs (32 atoms, 12 k-points, bands at 6 k-points, spin-polarised): 11 to 45 min each on 32 vCPUs (AMD EPYC).", "PBEsol+U single point, 2 runs (32 atoms, 4 k-points, spin-polarised): 36 s to 2.3 min each on 4 vCPUs (AMD EPYC).", "PBEsol+U search for the lowest filling of the orbitals (32 atoms, 4 k-points, spin-polarised, light settings): 11 min on 4 vCPUs (AMD EPYC).", "r²SCAN single point with independent-particle optics, 2 runs (32 atoms, 72 k-points, spin-polarised): 3.9 min (1 k-point for the optics, 184 empty bands) and 54 min (283 empty bands, k·p interpolation between the k-points) on 16 vCPUs (AMD EPYC).", "Together these used 46 vCPU-hours."]}}